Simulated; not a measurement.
{"formula": "CaIr2Sb2", "space_group": "P4/nmm", "property": "Mössbauer parameters", "of": {"nucleus": "121Sb"}, "method": {"name": "r²SCAN", "program": "dft", "known_error": "In our tests its isomer shifts missed 16 measured ones by 0.5 mm/s on average, and its quadrupole couplings missed 83 measured ones of various elements, three of them Sb's, by 10% in the median."}, "notes": ["The parameters are for atoms at rest. Velocities are for the γ ray of 37.13 keV. The coupling is eQVzz, for the ground level's tabulated quadrupole moment Q of −543 mb (Stone, IAEA, INDC(NDS)-0833, 2021). A site's number counts its element's sites in the structure's order.", "The isomer shift is against InSb, from the density at the nucleus by a straight line that is fitted to the measured shifts of 16 sites. In our tests that line put InSb itself at +0.47 mm/s, and not at zero. How well it ranks similar crystals hasn't been tested.", "Spin–orbit coupling is left out, which can move the gradients at and beside Ir and Sb. In our tests it moved some heavy elements' by next to nothing, and Bi's in Bi₂Se₃ by over half."], "structure": {"origin_choice": 2, "cell": {"a": 4.433, "c": 10.822}, "sites": [["Ca", "2c", 0.25, 0.25, 0.2452], ["Ir", "2a", 0.75, 0.25, 0], ["Ir", "2c", 0.25, 0.25, 0.6274], ["Sb", "2b", 0.75, 0.25, 0.5], ["Sb", "2c", 0.25, 0.25, 0.8648]], "relaxed_in": "r²SCAN", "starting_structure": "a calculated one from the Alexandria database"}, "values": {"sites": {"Sb1": {"isomer_shift_mm_per_s": 2.17, "quadrupole_coupling_mm_per_s": 5.62, "Vzz_1e21_V_per_m2": -12.8, "asymmetry": 0, "Vzz_axis": "along c"}, "Sb2": {"isomer_shift_mm_per_s": 2.53, "quadrupole_coupling_mm_per_s": 3.72, "Vzz_1e21_V_per_m2": -8.49, "asymmetry": 0, "Vzz_axis": "along c (towards a neighbouring Ir)"}}, "mean_isomer_shift_mm_per_s": 2.35}, "ground_state": {"method": "r²SCAN", "program": "dft", "energy_above_hull_meV_per_atom": 78, "magnetic_order": "none"}, "notes_on_the_results": {"notes": ["By Löwdin's projections, Sb1's valence shell holds 1.54 s and 3.37 p electrons, of which the p orbital along the axis of Vzz holds 1.27 electrons, and the two across it 1.05 each on average; Sb2's valence shell holds 1.54 s and 3.49 p electrons, of which the p orbital along the axis of Vzz holds 1.17 electrons, and the two across it 1.16 each on average. These counts move charge from anions to cations, so they compare only between sites with like neighbours, and to about 0.03 electron. In our tests such counts followed large changes of a gradient, but not always those of about 10%. In a few test crystals an s electron was worth about −19 mm/s of shift, and a p electron +1."]}, "run_times": {"this_property": ["r²SCAN single point with electric field gradients (10 atoms, 1,960 k-points): 11 s on 16 vCPUs (AMD EPYC).", "r²SCAN single point with electric field gradients (10 atoms, 864 k-points): 29 s on 4 vCPUs (AMD EPYC).", "r²SCAN single point (10 atoms, 384 k-points): 25 s on 4 vCPUs (AMD EPYC).", "Together these used 6.5 vCPU-minutes."]}}